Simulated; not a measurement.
{"formula": "CrPd4", "space_group": "I4/m", "property": "plasma frequency and Fermi velocity", "method": {"name": "r²SCAN", "program": "The DFT code and BoltzTraP2 26.3.1", "known_error": "In our tests on 28 metals, its plasma frequencies missed the measured ones by 13% in the median and were mostly too high, most of all in the magnets Fe and FeSn, at 1.7 and 2.6 times the measured."}, "notes": ["BoltzTraP2 interpolated the bands from 3774 irreducible k-points. The sums over the Fermi surface are at 300 K, without spin–orbit coupling. The plasma frequency is Drude's, unscreened. All electrons are taken to have one mean free path λ, which isn't calculated. Correlations that make electrons heavier are left out.", "These are the figures of the magnetic order that is given, and can change much with that order.", "The remaining notes are on the crystal's structure and ground state.", "r²SCAN puts the magnetic metals Cr, Fe and Co too low in energy beside many of their compounds, so one that has been made can seem unstable, most of all where that element is among its competing phases.", "r²SCAN can give a metal moments that are too large, or that the real one lacks, and can choose the wrong order."], "structure": {"cell": {"a": 6.173, "c": 3.873}, "sites": [["Cr", "2a", 0, 0, 0], ["Pd", "8h", 0.2023, 0.4004, 0]], "relaxed_in": "r²SCAN", "starting_structure": "a calculated one, made by putting other elements into a structure from the Materials Project or the Crystallography Open Database and relaxing it with the learned potential PET-OMat"}, "values": {"plasma_frequency_eV": 4.01, "rms_fermi_velocity_1e5_m_per_s": 3.07, "resistivity_times_mean_free_path_1e-16_ohm_m2": 10.9, "lowest_plasma_frequency_eV": 3.93, "highest_plasma_frequency_eV": 4.18, "resistivity_times_mean_free_path_along_best_axis_1e-16_ohm_m2": 9.29, "resistivity_times_mean_free_path_along_worst_axis_1e-16_ohm_m2": 11.9}, "ground_state": {"method": "r²SCAN", "program": "dft", "energy_above_hull_meV_per_atom": 11, "magnetic_order": "antiferromagnetic"}, "notes_on_the_results": {"notes": ["The plasma frequency is 3.93 eV in the ab plane and 4.18 along c, with a root mean square of 4.01. On their own k-mesh, these sums have 0.96 states per eV and atom at the Fermi level.", "The resistivity times λ is 11.9 × 10⁻¹⁶ Ω m² in the ab plane and 9.29 along c, with a harmonic mean of 10.9."]}, "run_times": {"this_property": ["r²SCAN single point with band energies, 21 runs (10 atoms, 576 k-points, spin-polarised): from 16 s (bands at 80 k-points) to 36 s (bands at 320 k-points) on 16 vCPUs (AMD EPYC), summing to 9.6 min.", "BoltzTraP2, band interpolation and Boltzmann transport, 4 runs (10 atoms, 18 bands): from 7 s (80 irreducible k-points) to 20 s (1,368 irreducible k-points) on 4 vCPUs (AMD EPYC), summing to 42 s.", "BoltzTraP2, band interpolation and Boltzmann transport (10 atoms, 18 bands, 3,774 irreducible k-points): 49 s on 32 vCPUs (AMD EPYC).", "Together these used 3.1 vCPU-hours."]}}